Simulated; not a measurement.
{"formula": "La4Mg5Sn6", "space_group": "Cmc2_1", "property": "orbital make-up of the electronic states", "method": {"name": "r²SCAN, with Löwdin's projections of the states", "program": "our DFT code", "known_error": "In our tests on 61 crystals, our DFT code and VASP agreed within 0.05 eV on a centre and 1 point on a share nine times in ten, but another choice of orbitals often changes a share by 10 to 60% of itself, and typically moves a centre by 0.1 eV, or by 0.3 for an early metal's d and 0.7 for a metal's p."}, "notes": ["Our DFT code projects the states on free atoms' orbitals, made orthogonal by Löwdin's method, and our own script averages over energy, so counts and shares are approximate.", "A shell's centre is the mean energy of the middle 80% of its filled states, over all its element's atoms, and its marks are the means around their 10% and 90% points. Its count includes its share of the bonds, so a formally empty shell has one too.", "Energies are from the Fermi level, and states are counted down to −12 eV, or −17 for La 5d, Sn 5s and Sn 5p. A shell may have gaps between its marks, so its centre is a mean and needn't be a level. Weight in a distant band can pull a mark far out, and the centre too.", "Densities of states are of both spins, and are converged to about 5%, except beside narrow peaks and in dips. Those at the Fermi level are averaged over about 0.1 eV, so beside a steep edge they take in its tail.", "The rest of the states lies in shells that aren't named, such as most elements' outer s, or in no orbital, as between the atoms. Most metals' empty p shells aren't projected on, so their neighbours' counts and shares take in part of that weight.", "The d shell of La is wide enough to take in part of the neighbours' states, so its weight in the filled states and at the Fermi level can be too high.", "The f shell of La is empty in the free atom, so its count is mixed in from other states, and its weight in the filled states and at the Fermi level depends much on the projection.", "These states are calculated without spin–orbit coupling, which would split Sn 5p."], "caution": "The crystal's structure or ground state is in some doubt; see the notes after the results.", "values": {"filled_shells": {"La 5d": {"electrons_per_atom": 2.1, "centre_eV": -2.08, "lower_mark_eV": -6.2, "upper_mark_eV": -0.7}, "La 4f": {"electrons_per_atom": 0.1, "centre_eV": -1.26, "lower_mark_eV": -3.7, "upper_mark_eV": -0.3}, "Sn 5s": {"electrons_per_atom": 1.5, "centre_eV": -7.41, "lower_mark_eV": -8.4, "upper_mark_eV": -4.9}, "Sn 5p": {"electrons_per_atom": 3.5, "centre_eV": -1.98, "lower_mark_eV": -3.7, "upper_mark_eV": -0.8}}, "states_at_the_fermi_level_per_eV_per_atom": 0.1, "mean_states_per_eV_per_atom_in_ranges_from_the_fermi_level": {"−1.5 to 0 eV": 0.55, "−0.3 to 0 eV": 0.13, "0 to 0.3 eV": 0.13, "0 to 1.5 eV": 0.58}, "shares_at_the_fermi_level_percent": {"Sn 5p": 43, "La 5d": 38, "La 4f": 10, "Sn 5s": 1, "the rest": 8}, "states_at_the_fermi_level_per_eV_per_atom_of_its_element": {"La 5d": 0.15, "La 4f": 0.039, "Sn 5s": 0.004, "Sn 5p": 0.11}}, "structure": {"cell": {"a": 4.782, "b": 21.199, "c": 17.085}, "sites": [["La", "4a", 0, 0.0152, 0], ["La", "4a", 0, 0.033, 0.2626], ["La", "4a", 0, 0.1665, 0.8017], ["La", "4a", 0, 0.1758, 0.4434], ["Mg", "4a", 0, 0.1541, 0.1244], ["Mg", "4a", 0, 0.3025, 0.1207], ["Mg", "4a", 0, 0.3422, 0.7661], ["Mg", "4a", 0, 0.3501, 0.482], ["Mg", "4a", 0, 0.4392, 0.1758], ["Sn", "4a", 0, 0.1123, 0.6186], ["Sn", "4a", 0, 0.224, 0.9809], ["Sn", "4a", 0, 0.2301, 0.2647], ["Sn", "4a", 0, 0.43, 0.627], ["Sn", "4a", 0, 0.4302, 0.9026], ["Sn", "4a", 0, 0.4408, 0.3513]], "relaxed_in": "r²SCAN", "starting_structure": "a calculated one from the Alexandria database"}, "ground_state": {"method": "r²SCAN", "program": "our DFT code", "energy_above_hull_meV_per_atom": 0, "magnetic_order": "none"}, "notes_on_the_results": {"notes": ["Within 1.5 eV of the Fermi level the density of states, per eV and atom and averaged over about 0.1 eV, is highest (1.76) at the upper end of that range. Within 1.5 eV of the Fermi level it is lowest (0.094) at −0.05 eV.", "The remaining notes are on the crystal's structure and ground state.", "The ground state's bands, in r²SCAN, touch or overlap only slightly, and that functional can close a real gap."]}, "run_times": {"this_property": ["Our DFT code, r²SCAN single point with density of states (30 atoms, 192 k-points, 784-point k-mesh for the density of states): 22 min on 16 vCPUs (Intel Xeon)."]}}